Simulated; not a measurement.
{"reaction": "ZnMe(NMe2) → ZnMe + NMe2", "what": "Loss of NMe2 from (dimethylamido)(methyl)zinc as a radical, in the gas", "ligands": {"Me": "methyl", "NMe2": "dimethylamido"}, "about": "Each species is calculated as one uncharged molecule in vacuum, in its lowest form found, whatever its form in a real solid, liquid or vapour. Molecules are chosen to fill series, and some have never been made.", "series": ["Loss of NMe2 from MMe(NMe2) as a radical, in the gas", "Loss of X from ZnMeX as a radical, in the gas", "Loss of NMe2 from Zn(NMe2)Z as a radical, in the gas"], "method": {"program": "The DFT code, in Gaussian basis sets, with all electrons and scalar relativity (X2C).", "structures": "Shapes, conformers and spins were searched with the learned potential OrbMol-v2. The lowest few of each spin were then relaxed in PBE0-D3(BJ), which also gave the harmonic vibrations. That used x2c-TZVPPall on C and H, and the energies' basis on other atoms.", "energies": "Single points on those structures, each with a search for lower electronic states, in x2c-TZVPPall (quadruple zeta from K on) with added diffuse functions, and with no counterpoise correction. Open shells are unrestricted, and so is a singlet where that lowers it. Each species has the spin that is lowest in ωB97M-V, which is the main method. ωB97M(2) is a double hybrid.", "CCSD(T)": "On restricted Hartree–Fock orbitals, in x2c-TZVPPall, plus MP2's change on going to x2c-QZVPPall with added diffuse functions. Hf to Hg instead have cc-pwCVTZ-PP and cc-pwCVQZ-PP, with core potentials. The valence is correlated, with any shells just under it, and the rest is frozen. It isn't extrapolated to a complete basis.", "thermal_terms": "An ideal gas at 1 bar, of rigid rotors with PBE0-D3(BJ)'s unscaled harmonic vibrations. The entropy of modes under about 100 cm⁻¹ is damped by Grimme's formula. Only one conformer counts, so entropies and free energies of floppy molecules are rough. All the methods share these terms, and the spin–orbit shift.", "charges_and_bond_orders": "Intrinsic charges and spin populations come from the DFT code's own form of intrinsic atomic orbitals, and bond orders are Wiberg–Mayer indices in similar orbitals.", "spin_orbit_coupling": "Only degenerate radicals' first-order lowering is counted, from their PBE0 orbitals, or for a free atom from the DFT code's built-in PBE atom."}, "check_against_measurements": "This reaction counts as unchecked, as the check had too few cases like it. On 36 measured main-group bond enthalpies (nearly all to H, halogens or alkyls, and none of them to Ga or In), ωB97M-V is off by a mean of 10 kJ/mol (3.1%), and passes the marks that were set beforehand.", "check_of_the_search": "Of 139 random reactions that were searched again, with 2.5 times the effort and other random starts, 0 of 263 species and 2 of 32 saddles came out over 4 kJ/mol lower. The largest fall in a barrier was 41 kJ/mol (13%). The reaction enthalpies moved by a mean of 0.1 kJ/mol (0.04%). That leaves out 1 whose repeat hadn't ended.", "products_less_reactants": {"enthalpy_at_298_K_kJ_per_mol": {"ωB97M-V": 288.1, "PBE0-D3(BJ)": 273.2, "r²SCAN-D4": 268.3, "ωB97M(2)": 300.2, "CCSD(T)": 308.8}, "agreement": "The 5 values agree on its sign. They span 41 kJ/mol, or 14% of ωB97M-V's.", "its_parts_kJ_per_mol": {"ωB97M-V electronic energy": 300.2, "spin–orbit shift": 0.0, "PBE0-D3(BJ) zero-point energy": -13.6, "heating to 298 K": 1.4}, "PBE0-D3(BJ)_entropy_at_298_K_J_per_mol_K": 162, "ωB97M-V_Gibbs_energy_at_1_bar_kJ_per_mol": {"298 K": 240, "500 K": 206, "700 K": 172}, "D3(BJ)_dispersion's_part_of_PBE0's_value_kJ_per_mol": 6.9}, "the_broken_bond_in_PBE0-D3(BJ)": {"ligand": "NMe2", "distances_Å": {"Zn–N": 1.806}, "bond_order": 0.46, "relaxed_force_constant_N_per_m": 346, "ligand's_intrinsic_charge_e": -0.71, "ligand's_Bader_charge_e": -0.56, "electronic_energy_to_part_the_unrelaxed_fragments_kJ_per_mol": 290, "their_relaxation_afterwards_kJ_per_mol": {"the rest": -5, "the ligand": -1}}, "ceilings_on_the_rate": {"method": "A rough ceiling, as no path was searched: the equilibrium constant, times the rate at which the two products would rejoin if every collision of hard spheres 5 Å across did so, and at most kT/h. A barrier to rejoining, a change of spin or the need to line up makes the real rate lower, perhaps by powers of ten. It's the forward rate alone, in the high-pressure limit, so a small molecule at a reactor's pressure can be far slower, and a surface far faster. The rates aren't checked against measurements, and an error of 10 kJ/mol changes one 8-fold at 300 °C. The methods share their entropies, whose error can be tenfold too, and isn't in the spread.", "200 °C": {"log10_of_the_rate_per_s": {"ωB97M-V": -13.4, "PBE0-D3(BJ)": -11.7, "r²SCAN-D4": -11.2, "ωB97M(2)": -14.7, "CCSD(T)": -15.6}, "spread_across_methods_in_powers_of_ten": 4.5, "in_ωB97M-V": {"set_by": "the products' parting", "ΔH_kJ_per_mol": 287, "log10_of_the_prefactor_of_exp(−ΔH/RT)_per_s": 18.3}}, "300 °C": {"log10_of_the_rate_per_s": {"ωB97M-V": -7.8, "PBE0-D3(BJ)": -6.4, "r²SCAN-D4": -6.0, "ωB97M(2)": -8.9, "CCSD(T)": -9.7}, "spread_across_methods_in_powers_of_ten": 3.7, "in_ωB97M-V": {"set_by": "the products' parting", "ΔH_kJ_per_mol": 286, "log10_of_the_prefactor_of_exp(−ΔH/RT)_per_s": 18.3}}, "400 °C": {"log10_of_the_rate_per_s": {"ωB97M-V": -3.9, "PBE0-D3(BJ)": -2.8, "r²SCAN-D4": -2.4, "ωB97M(2)": -4.8, "CCSD(T)": -5.5}, "spread_across_methods_in_powers_of_ten": 3.1, "in_ωB97M-V": {"set_by": "the products' parting", "ΔH_kJ_per_mol": 285, "log10_of_the_prefactor_of_exp(−ΔH/RT)_per_s": 18.2}}}, "species": [{"species": "ZnMe(NMe2)", "name": "(dimethylamido)(methyl)zinc", "formula": "C3H9NZn", "spin": "singlet", "starts_relaxed": {"by the learned potential": 24, "by DFT, until clearly higher": 1}, "in_PBE0-D3(BJ)": {"bonds_to_the_centre": [{"ligand": "Me", "count": 1, "distances_Å": {"Zn–C": 1.91}, "bond_order": 0.64, "relaxed_force_constant_N_per_m": 242, "ligand's_intrinsic_charge_e": -0.54}, {"ligand": "NMe2", "count": 1, "distances_Å": {"Zn–N": 1.806}, "bond_order": 0.46, "relaxed_force_constant_N_per_m": 346, "ligand's_intrinsic_charge_e": -0.71}], "angles_degrees": {"C–Zn–N": [180]}, "centre's_charge_e": {"intrinsic": 1.25, "Bader": 0.92}, "dipole_moment_D": 0.43, "highest_filled_level_eV": -5.56, "orbital_gap_eV": 5.18, "zero_point_energy_kJ_per_mol": 305.9, "entropy_at_298_K_J_per_mol_K": 372, "strongest_harmonic_infrared_bands_[cm⁻¹,km/mol]": [[1017, 108], [1240, 69], [2948, 288], [2968, 143], [3086, 62]], "atoms_Å": "Zn 0.000 0.000 0.000; C -1.664 -0.935 -0.071; H -1.759 -1.618 0.776; H -1.736 -1.526 -0.986; H -2.507 -0.243 -0.046; C 2.253 1.218 1.288; N 1.578 0.875 0.067; C 2.290 1.330 -1.095; H 3.262 0.780 1.338; H 2.374 2.308 1.402; H 1.702 0.862 2.162; H 1.767 1.057 -2.015; H 2.413 2.425 -1.103; H 3.301 0.897 -1.155"}}, {"species": "ZnMe", "name": "methylzinc", "formula": "CH3Zn", "spin": "doublet", "⟨S²⟩_in_ωB97M-V": 0.756, "starts_relaxed": {"by the learned potential": 16, "by DFT, until clearly higher": 3}, "in_PBE0-D3(BJ)": {"bonds_to_the_centre": [{"ligand": "Me", "count": 1, "distances_Å": {"Zn–C": 2.005}, "bond_order": 0.64, "relaxed_force_constant_N_per_m": 138, "ligand's_intrinsic_charge_e": -0.57}], "centre's_charge_e": {"intrinsic": 0.57, "Bader": 0.32}, "centre's_intrinsic_spin_population": 0.57, "dipole_moment_D": 0.25, "highest_filled_level_eV": -5.12, "orbital_gap_eV": 2.98, "zero_point_energy_kJ_per_mol": 89.6, "entropy_at_298_K_J_per_mol_K": 254, "strongest_harmonic_infrared_bands_[cm⁻¹,km/mol]": [[452, 9], [1099, 5], [1432, 8], [3048, 14], [3156, 14]], "atoms_Å": "Zn 0.000 0.000 0.000; C -0.576 1.167 -1.526; H -1.552 1.592 -1.293; H -0.636 0.559 -2.429; H 0.159 1.962 -1.656"}}, {"species": "NMe2", "name": "dimethylaminyl radical", "formula": "C2H6N", "smiles": "C[N]C", "spin": "doublet", "⟨S²⟩_in_ωB97M-V": 0.754}], "run_times": ["search over shapes, conformers and spins, with the learned potential OrbMol-v2, 3 runs (5 to 14 atoms): 11 to 48 s each on 4 vCPUs (AMD EPYC).", "PBE0-D3(BJ) relaxations and vibrations, in the DFT code, 3 runs (5 to 14 atoms): 16 to 110 s each on 4 vCPUs (AMD EPYC).", "single points in four functionals, with PBE0's charges and bond orders, in the DFT code, 3 runs (5 to 14 atoms): 31 to 114 s each on 4 vCPUs (AMD EPYC).", "CCSD(T) in a triple-zeta basis, and MP2 in a quadruple-zeta one, in the DFT code (14 atoms): 79 s on 16 vCPUs (AMD EPYC).", "CCSD(T) in a triple-zeta basis, and MP2 in a quadruple-zeta one, in the DFT code (5 atoms): 20 s on 4 vCPUs (AMD EPYC).", "CCSD(T) in a triple-zeta basis, and MP2 in a quadruple-zeta one, in the DFT code (9 atoms): 28 s on 8 vCPUs (AMD EPYC).", "PBE0-D3(BJ) single points of the two unrelaxed fragments, in the DFT code (5 atoms): 7 s on 4 vCPUs (AMD EPYC)."]}